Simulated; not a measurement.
{"formula": "Rb2CrCl2F4", "space_group": "I4/mmm", "property": "relaxed structure and formation energy", "method": {"name": "r²SCAN+U (U = 1 eV on Cr)", "program": "dft", "known_error": "On oxides and halides with a U in our tests, it missed measured formation enthalpies by 0.03 eV per atom and volumes by 1% on average. Its competing phases and elements may have used any of our builds. Put on one zero, their energies agreed within 0.13 meV per atom in nine of ten, but about one magnetic run in fifty ended in another state."}, "notes": ["A learned potential took the relaxation's first steps, and DFT finished it. No distortion of lower symmetry was looked for, except any that an order of spins or orbitals brings, so the crystal may be unstable against one.", "The hull is built from a list of measured and predicted phases of these elements, in the same method. Most of those were relaxed by a learned potential and then loosely by DFT, which in a few left the potential's cell as it was.", "The energies of the metals with a U, and of O₂, F₂ and Cl₂, each have a shift that is fitted to measured formation enthalpies.", "In our tests on fluorides of Cr and Co, the method favoured the metal's higher valence by about 0.2 eV per metal atom, which bears on the energy above the hull.", "The formation energy is relative to bcc Rb, Cr's fitted energy, Cl₂'s fitted energy and F₂'s fitted energy.", "Our list of phases has no other structure of this formula, so none was compared.", "Its gap is called direct or indirect in the zone of the magnetic cell, which is twice as large as the crystal's primitive cell and folds its bands.", "In our tests on five chlorides and bromides, the gap in r²SCAN with a U was up to 1.5 eV too narrow. We have tested no fluoride, whose gap may be several eV too narrow.", "r²SCAN+U can choose the wrong magnetic order, or give one to a crystal that really has none."], "caution": "Some of these results are doubtful; see the notes after them.", "values": {"formation_energy_eV_per_atom": -2.524, "energy_above_hull_meV_per_atom": 61, "band_gap_eV": 1.2, "gap_is_direct": true, "least_direct_gap_eV": 1.2, "density_g_per_cm3": 3.31, "volume_Å3_per_atom": 20.64, "magnetic_order": "antiferromagnetic", "kind_of_order_is_decided_in_this_method": false, "net_moment_μB_per_formula_unit": 0.0, "dimensions_of_bonding": 3, "is_polar": false, "nearest_neighbours_Å": {"Cr–F": 1.81, "Cr–Cl": 2.33, "Rb–F": 3.2}, "neighbours": {"Rb": "8 F at 3.20 Å and 4 Cl at 3.32 Å [distorted RbF₈Cl₄ cuboctahedron]", "Cr": "4 F at 1.81 Å and 2 Cl at 2.33 Å [CrF₄Cl₂ octahedron]", "Cl": "1 Cr at 2.33 Å and 4 Rb at 3.32 Å", "F": "1 Cr at 1.81 Å and 4 Rb at 3.20 Å"}, "shortest_distances_of_other_pairs_Å": {"Rb–Cr": 3.93}, "lowest_mixture_of_other_formulas": [{"formula": "Rb2Cr5F17", "space_group": "Cmcm", "share_of_atoms": 0.333, "formation_energy_eV_per_atom": -3.085}, {"formula": "Rb2CrF5", "space_group": "Pnma", "share_of_atoms": 0.333, "formation_energy_eV_per_atom": -3.13, "structure_is_from": "the Materials Project"}, {"formula": "RbCl3", "space_group": "Pnma", "share_of_atoms": 0.222, "formation_energy_eV_per_atom": -1.202, "structure_is_by_analogy": true}, {"formula": "RbCl", "space_group": "Fm-3m", "share_of_atoms": 0.111, "formation_energy_eV_per_atom": -2.213, "structure_is_from": "the Materials Project"}], "energy_above_that_mixture_meV_per_atom": 61}, "structure": {"cell": {"a": 6.62, "c": 8.477}, "sites": [["Rb", "4d", 0, 0.5, 0.25], ["Cr", "2a", 0, 0, 0], ["Cl", "4e", 0, 0, 0.275], ["F", "8h", 0.1932, 0.1932, 0]], "relaxed_in": "r²SCAN+U (U = 1 eV on Cr)", "before_relaxation": {"source": "a calculated one, made by putting other elements into a structure from the Materials Project or the Crystallography Open Database and relaxing it with the learned potential PET-OMat", "space_group": "I4/mmm", "cell": {"a": 6.749, "c": 8.925}, "sites": [["Rb", "4d", 0, 0.5, 0.25], ["Cr", "2a", 0, 0, 0], ["Cl", "4e", 0, 0, 0.2633], ["F", "8h", 0.1933, 0.1933, 0]]}}, "notes_on_the_results": {"notes": ["The lowest orders that were compared lie within 1 meV per magnetic atom of each other, so in this method the crystal would order only below about 10 K, if at all, unless other pairs of spins couple more strongly.", "The magnetic order is undecided, since the lowest states are too close to rank with confidence.", "The gap depends on the order: in r²SCAN+U and on the same k-points, another state, with a net moment of 2.0 μB per formula unit, has a gap that is 0.13 eV narrower.", "Occupations of the d shells' natural orbitals, out of 1 for each spin, with U = 1 eV on Cr: Cr, majority 0.98 × 2, 0.39, 0.37, 0.27 and minority 0.34, 0.30, 0.19, 0.14 × 2.", "The electrons with a U may settle in several states, and this is the lowest that a search found in this cell."]}, "run_times": {"relaxation_and_ground_state": ["r²SCAN+U single point, 12 runs (spin-polarised): from 8 s (9 atoms, 54 k-points, light settings) to 31 s (18 atoms, 96 k-points) on 4 vCPUs (Intel Xeon), summing to 3.0 min.", "r²SCAN+U search for the lowest filling of the orbitals, 2 runs (spin-polarised, light settings): 11 s (18 atoms, 8 k-points) and 29 s (9 atoms, 16 k-points) on 4 vCPUs (Intel Xeon).", "r²SCAN+U relaxation (9 atoms, 75 k-points, spin-polarised, 6 steps): 16 s on 4 vCPUs (Intel Xeon).", "r²SCAN+U single point (9 atoms, 45 k-points, light settings): 9 s on 4 vCPUs (Intel Xeon).", "r²SCAN+U single point with band energies, 2 runs (18 atoms, 96 k-points, spin-polarised): 16 s (bands at 42 k-points) and 23 s (bands at 3 k-points) on 16 vCPUs (Intel Xeon).", "Together these used 27 vCPU-minutes."]}}